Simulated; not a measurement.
{"material": "amorphous Hf₅₃Zr₂₆Al₁₃Ba₈ oxynitride with 28% N", "family": "amorphous high-κ oxides", "design": {"base": "Hf", "second": "Al", "second_percent": 13, "third": "Ba", "third_percent": 8, "fourth": "Zr", "fourth_percent": 26, "nitrogen": 28}, "nominal_atomic_percent": {"Al": 4.95, "Ba": 3.05, "Hf": 20.17, "N": 17.34, "O": 44.59, "Zr": 9.9}, "method": "One cell of this glass, which learned potentials quenched from the melt and DFT then relaxed. One cell's values scatter about the glass's. Springs kept the hot anions from pairing. So fast a quench leaves more disorder than a real glass has, and the composition may really crystallise or unmix. VASP then calculated the cells in r²SCAN+rVV10 at one k-point, without spin. A cell counts as relaxed if no force is over 0.15 eV/Å. A learned potential proposes how the ions follow a strain or a field, and directions in which it slides are pinned. That can leave one cell's modulus a fifth too high. The moduli are Voigt's averages, an upper bound. Neighbours are counted within 1.32 times the cation's usual distance to its three nearest anions, and their means are over the cations. The mean bond length averages each kind of bond's median. The formation energy is from the elements' crystals and molecules, whose runs had their own cutoff and k-meshes, with no correction. The electrons' responses are plain r²SCAN's. The spectrum is of independent electrons on a finer mesh, with the empty bands raised by HSE06's shift. Tauc's line is fitted where α is 30,000 to 200,000 per cm, and no gap is given where it ends well below the cells' lowest transitions. The index is at 633 nm, from ε∞ in a finite field, with that spectrum's dispersion.", "check_against_measurements": {"summary": "Against measurements on dense films and bulk glasses of oxides and oxynitrides, this method's mean error, and its root-mean-square error in a change, were: density 1% low and 5% (45 cases); Young's modulus 18% low and 21% (29 cases); index 1% high and 3% (34 cases); dielectric constant κ 3% low and 37% (76 cases); Tauc gap 13% low and 23% (31 cases, and 1 with no value). Over amorphous materials of all sorts, they were 1% high and 2% for 50 bond lengths, and 1% high and 13% for 53 coordination numbers. No formation energy or thermal conductivity was compared.", "properties": {"density": {"bar": "met", "least_change_taken_as_resolved": "12%"}, "Young's modulus": {"bar": "missed, with an error in a change of 21% (23% among films), against a bar of 11% and 64% for predicting no change", "least_change_taken_as_resolved": "26%"}, "refractive index": {"bar": "missed, with an error in a change of 4.1% among films, against a bar of 3.5% and 19% for predicting no change", "least_change_taken_as_resolved": "7%"}, "dielectric constant κ": {"bar": "missed, with an error in a change of 37% (45% among films), against a bar of 15% and 90% for predicting no change", "least_change_taken_as_resolved": "57%"}, "Tauc gap": {"bar": "missed, with an error in a change of 23%, against a bar of 9% and 39% for predicting no change", "least_change_taken_as_resolved": "26%"}, "mean bond length": {"bar": "missed, with an error in a change of 2.7% among films, against a bar of 2% and 22% for predicting no change", "least_change_taken_as_resolved": "4%"}, "mean coordination number": {"bar": "missed, with an error in a change of 13% (15% among films), against a bar of 10% and 69% for predicting no change", "least_change_taken_as_resolved": "17%"}}}, "atoms_in_the_cell": {"Al": 4, "Ba": 3, "Hf": 21, "N": 18, "O": 44, "Zr": 10}, "density_g_per_cm3": 7.697, "youngs_modulus_gpa": 133.577, "mean_coordination": 6.158, "mean_bond_length_angstrom": 2.169, "formation_energy_ev_per_atom": -3.033, "bulk_modulus_gpa": 115.476, "shear_modulus_gpa": 51.092, "failures": [], "structure_from_the_learned_potential": {"cubic_cell_side_angstrom": 11.024, "positions_angstrom": {"Al": [[2.963, 4.585, 1.048], [3.206, 1.426, 8.041], [2.763, 8.626, 4.937], [3.175, 0.054, 5.411]], "Ba": [[8.876, 1.326, 2.503], [6.368, 9.043, 3.905], [5.56, 4.282, 8.175]], "Hf": [[1.148, 9.792, 8.098], [5.595, 2.487, 4.503], [5.162, 6.627, 0.273], [10.155, 4.525, 7.51], [9.118, 10.029, 7.621], [2.192, 8.04, 10.845], [7.266, 7.558, 8.367], [10.359, 1.265, 10.167], [4.208, 10.414, 10.176], [5.81, 10.471, 6.969], [0.353, 7.167, 6.166], [2.558, 2.917, 3.566], [3.833, 7.773, 7.709], [7.742, 5.354, 5.269], [4.722, 5.731, 3.37], [0.022, 4.471, 0.923], [6.81, 1.037, 9.825], [8.089, 2.129, 6.516], [5.589, 3.18, 0.937], [1.791, 6.585, 2.94], [10.144, 7.482, 10.192]], "N": [[2.057, 0.491, 6.819], [6.867, 3.0, 10.414], [0.614, 8.817, 9.844], [4.291, 9.61, 5.895], [6.842, 3.575, 5.67], [8.614, 0.447, 10.784], [1.648, 4.525, 2.526], [10.644, 8.855, 7.006], [1.255, 3.045, 5.136], [4.93, 0.666, 8.378], [9.388, 8.042, 0.996], [10.025, 3.253, 10.525], [3.522, 6.278, 1.652], [1.792, 3.613, 10.914], [0.878, 6.192, 10.768], [1.017, 5.53, 7.547], [4.081, 4.132, 4.463], [8.656, 8.75, 9.271]], "O": [[1.375, 8.324, 1.779], [10.709, 0.201, 8.43], [3.863, 1.464, 4.655], [0.891, 8.056, 4.345], [8.636, 4.86, 3.531], [6.428, 6.372, 4.11], [3.018, 9.278, 8.903], [6.191, 10.249, 10.548], [6.602, 7.632, 1.353], [9.536, 0.71, 6.066], [2.161, 8.216, 6.62], [8.359, 3.517, 8.05], [7.115, 6.238, 6.941], [3.536, 7.289, 4.081], [10.445, 3.282, 2.481], [6.335, 2.389, 2.681], [3.124, 3.22, 7.699], [2.452, 10.146, 4.052], [0.571, 0.809, 0.579], [3.237, 6.693, 9.408], [3.729, 3.13, 1.774], [2.153, 1.307, 2.454], [9.051, 5.411, 0.662], [9.79, 5.853, 5.877], [4.693, 1.373, 0.097], [7.746, 10.156, 2.246], [9.356, 5.905, 8.888], [2.497, 0.887, 9.563], [5.558, 8.632, 8.256], [0.148, 2.834, 8.008], [4.305, 8.416, 10.976], [4.373, 4.618, 10.771], [7.499, 9.251, 6.694], [3.934, 5.956, 6.863], [1.378, 5.712, 4.878], [6.074, 5.114, 1.756], [9.675, 3.325, 5.759], [10.754, 6.194, 2.688], [10.649, 10.344, 2.866], [7.692, 0.708, 8.02], [8.626, 7.664, 3.695], [2.774, 10.322, 0.609], [6.518, 0.887, 5.563], [6.536, 6.28, 9.761]], "Zr": [[1.485, 10.468, 2.206], [1.95, 5.085, 9.404], [0.323, 1.674, 6.444], [7.93, 9.531, 0.431], [10.742, 4.439, 4.046], [8.043, 6.357, 2.169], [2.538, 1.723, 0.396], [10.241, 8.379, 2.828], [2.552, 4.575, 6.204], [8.424, 4.305, 10.085]]}}, "structure_relaxed_by_dft": {"cubic_cell_side_angstrom": 10.981, "positions_angstrom": {"Al": [[2.904, 4.618, 1.043], [3.186, 1.417, 8.016], [2.679, 8.567, 4.938], [3.198, 0.026, 5.4]], "Ba": [[8.844, 1.384, 2.397], [6.34, 9.019, 3.822], [5.523, 4.25, 8.095]], "Hf": [[1.164, 9.702, 8.074], [5.569, 2.481, 4.461], [5.15, 6.618, 0.237], [10.103, 4.452, 7.472], [9.087, 9.997, 7.65], [2.236, 8.025, 10.848], [7.288, 7.486, 8.322], [10.405, 1.335, 10.057], [4.216, 10.373, 10.147], [5.835, 10.4, 6.965], [0.292, 7.126, 6.138], [2.527, 2.911, 3.548], [3.861, 7.794, 7.65], [7.665, 5.388, 5.189], [4.62, 5.722, 3.326], [10.979, 4.458, 0.911], [6.782, 1.047, 9.796], [8.051, 2.086, 6.457], [5.539, 3.211, 0.929], [1.663, 6.624, 2.912], [10.159, 7.405, 10.14]], "N": [[2.068, 0.464, 6.79], [6.836, 2.998, 10.387], [0.647, 8.767, 9.83], [4.274, 9.505, 5.934], [6.839, 3.56, 5.613], [8.64, 0.454, 10.671], [1.638, 4.552, 2.541], [10.566, 8.773, 7.043], [1.247, 3.047, 5.148], [4.919, 0.652, 8.367], [9.429, 7.998, 0.983], [9.933, 3.271, 10.501], [3.454, 6.335, 1.584], [1.759, 3.592, 10.861], [0.916, 6.157, 10.748], [0.987, 5.46, 7.536], [4.06, 4.104, 4.46], [8.609, 8.709, 9.317]], "O": [[1.286, 8.35, 1.774], [10.704, 0.165, 8.373], [3.853, 1.442, 4.643], [0.811, 8.069, 4.348], [8.544, 4.776, 3.468], [6.316, 6.381, 4.064], [3.036, 9.241, 8.875], [6.194, 10.282, 10.655], [6.646, 7.637, 1.285], [9.484, 0.63, 6.056], [2.106, 8.158, 6.622], [8.309, 3.454, 8.017], [7.02, 6.191, 6.885], [3.443, 7.24, 4.07], [10.44, 3.242, 2.48], [6.296, 2.355, 2.632], [3.09, 3.221, 7.711], [2.494, 10.085, 4.038], [0.563, 0.824, 0.578], [3.288, 6.703, 9.389], [3.702, 3.192, 1.779], [2.232, 1.298, 2.425], [9.049, 5.458, 0.573], [9.718, 5.762, 5.83], [4.665, 1.405, 0.089], [8.19, 9.895, 2.343], [9.271, 5.906, 8.766], [2.451, 0.876, 9.519], [5.589, 8.617, 8.283], [0.08, 2.718, 8.044], [4.345, 8.424, 10.933], [4.3, 4.611, 10.69], [7.505, 9.154, 6.691], [3.903, 5.94, 6.873], [1.336, 5.71, 4.867], [6.015, 5.137, 1.717], [9.67, 3.224, 5.744], [10.614, 6.155, 2.675], [10.691, 10.488, 3.015], [7.612, 0.664, 7.962], [8.555, 7.565, 3.77], [2.779, 10.274, 0.602], [6.487, 0.857, 5.511], [6.53, 6.201, 9.701]], "Zr": [[1.5, 10.439, 2.219], [2.026, 5.066, 9.36], [0.309, 1.607, 6.421], [7.996, 9.475, 0.364], [10.683, 4.425, 4.043], [8.086, 6.33, 2.143], [2.544, 1.731, 0.386], [9.999, 8.594, 2.841], [2.524, 4.566, 6.174], [8.336, 4.328, 10.009]]}}, "run_times": ["melt and quench on the learned potential PET-MAD-S 1.6 (with VASP's single points, to correct its pressure), 6 runs (97 to 100 atoms): 5,288 to 6,688 s each on 4 vCPUs (AMD EPYC).", "r²SCAN+rVV10 relaxation in VASP, 6 runs (97 to 100 atoms): 408 to 1,506 s each on 16 vCPUs (AMD EPYC, Intel Xeon).", "r²SCAN response to a field in VASP, 4 runs (97 to 100 atoms): 1,083 to 2,421 s each on 16 vCPUs (AMD EPYC, Intel Xeon).", "r²SCAN+rVV10 force constants in VASP, 4 runs (97 to 100 atoms): 822 to 1,070 s each on 16 vCPUs (AMD EPYC).", "r²SCAN+rVV10 elastic constants in VASP, 6 runs (97 to 100 atoms): 726 to 1,523 s each on 16 vCPUs (AMD EPYC, Intel Xeon).", "HSE06 levels in VASP, 4 runs (97 to 100 atoms): 175 to 337 s each on 16 vCPUs (AMD EPYC, Intel Xeon).", "r²SCAN optical spectrum in VASP, 4 runs (97 to 100 atoms): 605 to 1,191 s each on 16 vCPUs (AMD EPYC, Intel Xeon)."]}